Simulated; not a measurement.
{"reaction": "[SnCl₂(OH)₂(H₂O)₂] + 2 e⁻ ⇌ [SnCl₂(OH)₂]²⁻ + 2 H₂O", "what": "Reduction of Sn(IV) with 2 × chloride, at a net charge of 0, to Sn(II), with no proton", "ligand": {"name": "chloride", "as_a_neutral_molecule": "HCl", "SMILES_without_its_movable_protons,_and_with_its_donors_numbered": "[Cl-:1]"}, "about": "An equilibrium in water at 25 °C and infinite dilution, of the sort that decides what wet etches, cleans and polishes dissolve and keep in solution. A complex here has one central atom, and is given in its lowest form found, with whatever number of bound waters that has. Ions and ligands are crossed to fill series, so many of these species would really precipitate, polymerise or react further, or form too slowly to be seen, and none of that is considered.", "series": ["Reduction of M(IV) with 2 × chloride, at a net charge of 0, to M(II), with no proton", "Reduction of Sn(IV) with 2 × L, at a net charge of 0, to Sn(II), with no proton", "Reduction of Sn(IV) with n × chloride, at a net charge of 0, to Sn(II), with no proton", "Reduction of Sn(IV) with 2 × chloride, at a net charge of q, to Sn(II), with no proton"], "method": {"solvent": "There are two models of the water, both inside a continuum. The fuller one gives each solute 12 explicit outer waters, beyond any that are bound to its centre. The other has no outer waters. The continuum has no hydrogen bonds, and hydrates small or highly charged ions too weakly, so without outer waters a reaction that neutralises charge is often too favourable by many powers of ten.", "structures": "The learned potential OrbMol-v2, with a cheap continuum and corrections from DFT, searched the number of bound waters, the donors, the protons' places, the shape and the conformation. The lowest forms were then relaxed in B3LYP-D4 by PySCF, in C-PCM water with SMD's radii, with def2-SVP on H to F, def2-TZVP on heavier atoms (less the main groups' f functions), and diffuse functions on N, chalcogens and halogens. They were ranked by their free energy in ωB97M-V, the main method, less 8 kJ/mol for each bound water, which is our estimate of its gain from outer waters. The lowest was given outer waters, as were any close second and any likely form with one or two more bound waters, which may last only among outer ones. The lowest of those was then taken, by that method and the potential's vibrations, or by DFT's own where those were in doubt. It's used in every method. The model with no outer waters uses the form from which that cluster was begun, which needn't be its own lowest. Except under its clusters, a species is described below as it is with no outer waters.", "outer_waters": "The learned potential searched about 250 arrangements of the outer waters on that form, and B3LYP-D4 relaxed the whole of the likeliest cluster in which the solute keeps its protons and ligands. Its vibrations are from one-sided differences of DFT's forces, less the potential's estimate of their anharmonic error. A solute X has the chemical potential of X(H₂O)₁₂, less that of (H₂O)₁₂ at a twelfth of the liquid's concentration. One minimum so stands for the liquid's many arrangements. Bound waters may come off as it relaxes, which leaves more than 12 outer ones, and those further ones are subtracted at water's own chemical potential. The solute's conformation isn't searched again among the waters, so it may keep an inner hydrogen bond that they would really open. A free ligand, or an ion with only water's ligands, usually has the mean of two or three independent searches. Any CCSD(T) value with outer waters is ωB97M-V's, plus what CCSD(T) changes in the reaction without them, in which each proton is for this counted as H₃O⁺ less H₂O. There is none if a species has another form among the waters.", "free_energies": "All methods share the terms for nuclear motion: a rigid rotor with B3LYP-D4's unscaled harmonic vibrations, from differences of its forces, with Grimme's free-rotor entropy for modes under about 100 cm⁻¹. Small imaginary wavenumbers, which waters' nearly free turns often give, count as real. The terms include the spin's multiplicity and the symmetry number, which for a complex and its clusters is that of its donors on the nearest ideal polyhedron, halved if it's chiral and its ligand isn't. A linear complex has the whole molecule's, if that is larger. Other forms, conformers and orbital degeneracy aren't counted. Solutes are at 1 mol/L, and water is the pure liquid.", "energies": "Final energies are single points by PySCF, in the def2-TZVPD basis with density fitting, in SMD's continuum of water at 25 °C, with SMD18's radii for Br and I and at least 2 Å for each metal. Elements past Kr have def2's scalar-relativistic core potentials, and there is no other relativity, no spin–orbit coupling and no counterpoise correction. The second continuum is C-PCM, with 1.2 times the van der Waals radii (1.32 Å for H, and at least 2.4 Å for metals) and no surface tensions. The values in a vacuum are on the same structures. There most ions with two or more negative charges don't bind their last electrons, which only the basis holds in. CCSD(T) is a composite estimate of its basis limit in a vacuum, with ωB97M-V's solvation energy added: Hartree–Fock in quadruple zeta, MP2's correlation extrapolated from triple and quadruple zeta (both by PySCF), and Psi4's DLPNO-CCSD(T) less its local MP2 in triple zeta, with its normal cut-offs, but for a tight one on pairs and looser ones on triples. The bases are jun-cc-pV(n+d)Z for H, B to F and Al to Cl, cc-pwCVnZ for the d block, and aug-cc-pwCVnZ less its highest diffuse shell for the heavier p block, with core potentials from Cu on. The d block's outer cores and the heavier p block's d shells are correlated, and other cores are frozen. On 14 small reactions of ours, the local approximation was 0.014 eV (0.6% of their mean size) from canonical CCSD(T) on average, and at most 0.04 eV (3%), and bound every complex a little too weakly.", "water": "With outer waters, a water molecule's chemical potential is the step from (H₂O)₁₂ to (H₂O)₁₃, by the means of about 16 searches of each. Without them, it's that of one molecule in the continuum, at 55.34 mol/L.", "protons": "With outer waters, the proton's chemical potential is calculated, as the step from (H₂O)₁₂ to H⁺(H₂O)₁₂. Without them it isn't calculated: its hydration free energy is −1112.5 kJ/mol, which Tissandier and colleagues derived from measurements (as given by Kelly, Cramer and Truhlar, J. Phys. Chem. B 111, 408).", "electrons": "The electron is at the standard hydrogen electrode, with H₂ gas at 1 bar calculated in the same method.", "properties": "Charges, spins and Wiberg's bond orders are of ωB97M-V's orbitals in SMD, in intrinsic atomic orbitals that are built on the free atoms' Hartree–Fock orbitals. The frontier levels are that calculation's too, where the lowest empty one is often a diffuse state, and the dipole is about the centre of mass.", "tests": "Of 464 species that were searched again with twice the starts, 13 came out over 14 kJ/mol lower with outer waters, which is 2.5 powers of ten in a constant, and 13 as much higher. The largest fall was 25 kJ/mol. Of 925 searches of outer waters on ions that had several, 1 ended over 25 kJ/mol above their middle one, or the lower of two. Such a stray is left out, but wouldn't be noticed in a complex with a ligand, which nearly always has only one. In 189 reactions with no outer waters, ωB97M-V/def2-QZVPPD was 2.9 kJ/mol from the main method on average (4.2% of their free energies' mean size). In 189 reactions with no outer waters, ωB97M-V by Psi4 was 0.9 kJ/mol from the main method on average (1.3% of their free energies' mean size).", "runs": "The runs below include those on rival forms, whose warnings needn't apply to the forms that are used."}, "no_value_with_outer_waters": "No cluster of [SnCl₂(OH)₂]²⁻ lasted in DFT: in 5 attempts, a ligand came off the centre.", "results": [{"model": "with no outer waters", "equation": "[SnCl₂(OH)₂(H₂O)₂] + 2 e⁻ ⇌ [SnCl₂(OH)₂]²⁻ + 2 H₂O", "known_error": "Against 76 potentials that were measured, or follow from measured constants, ωB97M-V's values with no outer waters were 0.47 V off on average (83% of their mean size), with a mean error of +0.43. The other methods' average misses were: PBE0-D3(BJ) 0.36, r²SCAN-D4 0.27, LC-ωPBE-D3(BJ) 0.44, CCSD(T) 0.29 (on 12). Between like-charged cases that differ only in the ion or the ligand, the 104 changes were off by 29% of their measured mean size, and 99% of the 83 of 0.2 V or more had the right sign. Within one oxidation state, the 46 changes were off by 18% of their measured mean size, and 100% of the 35 of 0.2 V or more had the right sign. The check of ωB97M-V, whose marks were 0.3 V, 50% and 85%, was missed. For the 2 with this case's charges, the mean error was −0.12. For the 4 with this ion, the mean error was +0.70. For the 6 with this ligand, the mean error was +0.51, with a standard deviation of 0.38.", "standard potential against the hydrogen electrode, in V": {"ωB97M-V": -0.04, "PBE0-D3(BJ)": -0.15, "r²SCAN-D4": -0.22, "LC-ωPBE-D3(BJ)": -0.3, "CCSD(T)": -0.2}, "agreement": "The 5 methods agree in sign, and span 0.26. They share the structures and the model of the water, whose errors aren't in that spread.", "in_another_continuum": {"ωB97M-V in C-PCM": 0.03}}], "free_energy's_parts_kJ_per_mol, with H₂ as the reductant": {"ωB97M-V energy in a vacuum": 3009.8, "ωB97M-V SMD solvation": -677.2, "the protons' cited hydration": -2225.1, "B3LYP-D4 nuclear motion, with spin and symmetry": -99.8, "total with no outer waters": 7.8}, "species": [{"species": "[SnCl₂(OH)₂(H₂O)₂]", "spin": "singlet", "coordination_number": 6, "shape": "octahedral", "opposite_each_other": ["Cl and H₂O", "Cl and OH", "H₂O and OH"], "bonds_to_the_centre": [{"donor": "Cl", "B3LYP-D4_lengths_Å": [2.416, 2.425], "ωB97M-V_bond_orders": [0.68, 0.67]}, {"donor": "OH", "B3LYP-D4_lengths_Å": [2.017, 2.019], "ωB97M-V_bond_orders": [0.6, 0.62]}, {"donor": "H₂O", "B3LYP-D4_lengths_Å": [2.281, 2.287], "ωB97M-V_bond_orders": [0.28, 0.27]}], "ωB97M-V_charges_e": {"Sn": 1.72, "Cl, on average": -0.49, "H₂O, on average": 0.18, "OH, on average": -0.55}, "most_positive_proton": {"on": "O", "ωB97M-V_charge_e": 0.445, "B3LYP-D4_bond_length_Å": 0.974}, "ωB97M-V_levels_eV": {"highest filled": -10.65, "lowest empty": -0.131}, "ωB97M-V_dipole_D": 13.92, "ωB97M-V_SMD_solvation_energy_kJ_per_mol": -153.7, "CCSD_T1_diagnostic": 0.013, "B3LYP-D4_zero_point_energy_kJ_per_mol": 202.7, "symmetry_number": 0.5, "searched": {"relaxations by the learned potential": 264, "constitutions ranked by DFT": 11, "forms that DFT began to relax": 8}, "other_forms": [{"form": "[SnCl₂(OH)₂(H₂O)]", "spin": "singlet", "shape": "trigonal bipyramidal", "donors": {"Cl": 2, "H₂O": 1, "OH": 2}, "free_energy_above_it_with_no_outer_waters_kJ_per_mol": {"ωB97M-V": 9.1, "PBE0-D3(BJ)": 3.7, "r²SCAN-D4": 11.4, "LC-ωPBE-D3(BJ)": 5.2}}], "B3LYP-D4_harmonic_wavenumbers_cm⁻¹": "94 102 104 108 126 145 152 155 165 171 181 190 194 262 272 307 322 462 505 543 556 640 676 872 879 1564 1581 3711 3714 3776 3781 3788 3790", "B3LYP-D4_atoms_Å": "Sn 0.000 0.000 0.000; Cl -0.811 -1.357 1.827; Cl 1.524 -1.680 -0.859; O -1.469 -1.011 -1.423; O 0.670 1.158 -1.854; O 1.339 1.027 1.107; O -1.514 1.332 -0.024; H 0.998 0.643 -2.614; H -1.384 1.983 0.686; H -2.201 -0.424 -1.686; H 1.827 1.658 0.553; H -1.102 -1.374 -2.249; H -0.021 1.749 -2.204", "its_clusters_with_outer_waters": [{"hydrogen_bonds_given_to_the_outer_waters": 6, "hydrogen_bonds_taken_from_them": 5, "ωB97M-V_charge_on_them_e": 0.2, "B3LYP-D4_bonds_to_the_centre_Å": {"Cl": [2.461, 2.462], "OH": [2.031, 2.046], "H₂O": [2.171, 2.196]}, "ωB97M-V_chemical_potential_less_that_with_no_outer_waters_kJ_per_mol": -17.3}], "the_first_cluster's_B3LYP-D4_atoms_Å": "Sn 0.000 0.000 0.000; Cl -1.225 -0.456 2.085; Cl 0.722 -2.353 -0.062; O -1.707 -0.651 -1.218; O 0.997 0.309 -1.904; O 1.663 0.700 0.932; O -0.874 1.841 -0.183; H 1.127 -0.451 -2.537; H -0.227 2.540 0.040; H -2.063 0.117 -1.750; H 2.483 0.427 0.456; H -1.485 -1.369 -1.897; H 0.713 1.108 -2.466; O 1.478 3.352 0.585; H 1.654 2.393 0.799; H 1.438 3.820 1.432; O 5.390 -4.213 -2.082; H 5.693 -4.567 -1.230; H 5.088 -4.992 -2.574; O 1.170 4.428 -1.930; H 1.278 4.084 -1.011; H 0.519 5.142 -1.855; O -4.313 -0.243 1.037; H -4.400 -0.637 0.154; H -3.422 -0.511 1.331; O 0.302 2.305 -3.420; H 0.567 3.112 -2.910; H -0.672 2.247 -3.328; O 3.461 -2.286 -1.825; H 2.810 -2.583 -1.164; H 4.135 -3.007 -1.892; O -1.139 -2.429 -3.058; H -0.189 -2.286 -3.279; H -1.186 -3.334 -2.713; O -3.451 2.420 0.688; H -2.514 2.233 0.440; H -3.834 1.528 0.840; O -2.263 1.680 -2.463; H -3.146 2.107 -2.375; H -1.773 1.963 -1.649; O -4.641 2.907 -1.726; H -4.669 3.858 -1.909; H -4.261 2.829 -0.812; O 4.047 0.034 -0.383; H 3.913 -0.763 -0.948; H 4.225 0.752 -1.008; O 1.479 -1.717 -3.582; H 1.758 -1.433 -4.466; H 2.296 -2.023 -3.112"}, {"species": "[SnCl₂(OH)₂]²⁻", "spin": "singlet", "coordination_number": 4, "shape": "seesaw", "opposite_each_other": ["Cl and Cl"], "bonds_to_the_centre": [{"donor": "Cl", "B3LYP-D4_lengths_Å": [2.739, 2.99], "ωB97M-V_bond_orders": [0.45, 0.28]}, {"donor": "OH", "B3LYP-D4_lengths_Å": [2.134, 2.134], "ωB97M-V_bond_orders": [0.56, 0.56]}], "ωB97M-V_charges_e": {"Sn": 0.86, "Cl, on average": -0.76, "OH, on average": -0.67}, "most_positive_proton": {"on": "O", "ωB97M-V_charge_e": 0.359, "B3LYP-D4_bond_length_Å": 0.972}, "ωB97M-V_levels_eV": {"highest filled": -7.83, "lowest empty": 0.908}, "ωB97M-V_dipole_D": 5.62, "ωB97M-V_SMD_solvation_energy_kJ_per_mol": -769.3, "CCSD_T1_diagnostic": 0.0153, "B3LYP-D4_zero_point_energy_kJ_per_mol": 67.2, "symmetry_number": 2, "searched": {"relaxations by the learned potential": 264, "constitutions ranked by DFT": 8, "forms that DFT began to relax": 9}, "B3LYP-D4_harmonic_wavenumbers_cm⁻¹": "48 61 87 141 151 154 178 286 302 391 426 744 760 3750 3752", "B3LYP-D4_atoms_Å": "Sn 0.000 0.000 0.000; Cl -1.230 2.441 -0.173; Cl 1.209 -2.462 1.191; O -1.500 -0.537 1.419; O 1.287 0.863 1.467; H -1.190 -1.378 1.794; H 1.750 0.106 1.863"}], "run_times": ["a search by a learned potential (OrbMol-v2, with a cheap continuum), with single points by B3LYP-D4 in C-PCM water in PySCF, 3 runs (3 to 13 atoms): 18 to 105 s each on 8 vCPUs (AMD EPYC).", "relaxation of the likeliest forms by B3LYP-D4 in C-PCM water, in PySCF, 3 runs (10 to 13 atoms): 83 to 292 s each on 8 vCPUs (AMD EPYC).", "a search by a learned potential (OrbMol-v2, with a cheap continuum), with single points and forces by B3LYP-D4 in C-PCM water in PySCF, 2 runs (10 to 13 atoms): 108 to 142 s each on 8 vCPUs (AMD EPYC).", "relaxation of the likeliest forms by B3LYP-D4 in C-PCM water, in PySCF, 2 runs (3 to 7 atoms): 17 to 149 s each on 4 vCPUs (AMD EPYC).", "vibrations by B3LYP-D4 in C-PCM water, in PySCF, 4 runs (2 to 10 atoms): 5 to 242 s each on 4 vCPUs (AMD EPYC, Intel Xeon).", "def2-TZVPD single points in PySCF, in four functionals in SMD water, and in ωB97M-V also in C-PCM and a vacuum, 7 runs (2 to 13 atoms): 5 to 237 s each on 4 vCPUs (AMD EPYC, Intel Xeon).", "vibrations by B3LYP-D4 in C-PCM water, in PySCF (13 atoms): 177 s on 16 vCPUs (Intel Xeon).", "a search of outer waters by a learned potential (OrbMol-v2, with a cheap continuum), 2 runs (43 to 49 atoms): 422 to 917 s each on 32 vCPUs (AMD EPYC, Intel Xeon).", "relaxation with outer waters by B3LYP-D4 in C-PCM water, in PySCF, 2 runs (43 to 49 atoms): 1,061 to 1,108 s each on 16 vCPUs (AMD EPYC).", "vibrations with outer waters by B3LYP-D4 in C-PCM water, in PySCF, 2 runs (49 atoms): 1,567 to 1,615 s each on 32 vCPUs (AMD EPYC).", "def2-TZVPD single points in PySCF, in three functionals in SMD water (49 atoms): 1,030 s on 16 vCPUs (Intel Xeon).", "a search for forms with more bound waters by a learned potential (OrbMol-v2, with a cheap continuum), with single points by B3LYP-D4 in C-PCM water in PySCF (10 atoms): 48 s on 8 vCPUs (AMD EPYC).", "relaxation by B3LYP-D4 in C-PCM water, in PySCF (2 atoms): 17 s on 4 vCPUs (AMD EPYC)."]}